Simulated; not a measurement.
{"fragment": "H2", "formula": "H2", "face": "β-Mo₂N(001)", "about": "Part of a network of reactions for the thermal atomic layer deposition of Mo2N on itself. The slab was cut from the crystal at rev-vdW-DF2's lattice (a = 4.244, c = 7.987 Å), and is 10.3 Å thick, with its lowest 67% of atoms held and Mo and N outermost. In rev-vdW-DF2 it had the lowest surface energy of 12 endings with the film's own formula, of 8 low-index faces that aren't polar, each in its smallest cell. In rev-vdW-DF2's tests of this slab with Cl, CO and an adatom, a finer k-mesh than the energies' moved an energy of adsorption by up to 0.03 eV (1.3%), a wider cell (where the site was the same) by 0.01 eV (0.4%), and more held layers by 0.01 eV (0.6%), where the percentages are of those energies' mean size. In rev-vdW-DF2 3.5% of the bulk crystal's phonon modes are imaginary, down to 125i cm⁻¹, so it may distort, though this slab didn't. By that functional's static energies this ending would take up more N wherever the film is stable, so a lone fragment here binds to a face that would probably be partly covered. Vibrations are taken on a rigid slab, so by the reduced mass the stretch of a bond to one of its N, other than H's, can be a quarter or more too low. The film is taken to be this form of the crystal, though it may grow in another, or be amorphous.", "method": "Plane-wave PAW DFT. rev-vdW-DF2 made the structures and vibrations, from starts that learned potentials proposed, and r²SCAN+rVV10, optB88-vdW and RPBE are single points on those structures. optB88-vdW is close kin to rev-vdW-DF2, so their agreement shows little, and RPBE has no dispersion, so it binds large fragments too weakly. A star marks what is adsorbed. Each fragment is alone in its cell on a clean face, where a film that grows is crowded and rough. Energies are electronic, with no zero-point energy unless they say so. The slab is Mo72N36, with its lowest 72 atoms held, in a cell of 1.08 nm² by 25 Å, with a dipole correction. Its k-mesh is 2×2 shifted for structures and 3×3 shifted for energies, which are extrapolated from a Gaussian smearing of 0.2 eV. Each energy had a search for lower electronic states. rev-vdW-DF2's also tested for a magnet, and the other methods have spin only where it found one. Free molecules and solids were relaxed in rev-vdW-DF2 too, in cells and meshes of their own, and each method has one cutoff for them and the slab. Atoms count as bonded within 1.22 times the sum of their covalent radii plus 0.1 Å, and hollows of different stacking aren't told apart. Wavenumbers are with the slab held still, so by the reduced mass the stretch of a bond to one of its atoms is too low, by up to about half where that atom is much the lighter.", "search": "The learned potential PET-MAD relaxed 40 starts, which were made by bringing the free molecule down onto the face, and as that could put its centre on the slab, 24 more that were docked. It then tried 16 changes to the lowest. Another learned potential relaxed 48 more starts. DFT relaxed 4 of the proposed structures.", "known_errors": ["Against 9 binding energies of H, O and small molecules on Ru, Rh and Ir, derived from measurements, the mean absolute error was 0.33 eV (29% of the mean size) in rev-vdW-DF2, 0.49 (43%) in r²SCAN+rVV10, 0.33 (29%) in optB88-vdW and 0.29 (25%) in RPBE. In rev-vdW-DF2, all of them were too strong. RPBE's error is mostly that of NH₃ and two alkanes, which it binds too weakly or not at all. In rev-vdW-DF2, 7 differences between them of over 0.2 eV (0.61 on average) were 25% off, and 100% had the right sign. So rev-vdW-DF2 missed our pass mark (0.2 eV and 25%, with differences under 50% off and 85% right in sign). Trends between faces are barely tested. No measured case had a halogen, a precursor or a large ligand, or was on Mo or a compound.", "A random 75 early fragments were searched again, about three times as hard and from another seed. In rev-vdW-DF2 that found a state over 0.1 eV lower (3% of a mean formation energy) in 6 of them, by at most 0.8 eV. The larger ones among them had had about 50 to 65 starts on PET-MAD, where later ones have 112."], "adsorption_energy_eV": {"reaction": "H2(g) → H2*", "rev-vdW-DF2": -0.58, "r²SCAN+rVV10": -0.69, "optB88-vdW": -0.55, "RPBE": -0.33, "range": "0.36 eV, 67% of their mean size (0.14 eV without RPBE)", "signs": "agree"}, "desorption": {"about": "Whole, by detailed balance with an ideal gas, assuming that every collision sticks with no barrier, on 15 sites a nm². It may react sooner. The adsorbate's atoms vibrate harmonically on a rigid slab, with imaginary modes and those under 50 cm⁻¹ raised to that, which understates the entropy of what is loosely bound.", "°C": [200, 300, 400], "rev-vdW-DF2_zero_point_change_on_adsorbing_eV": 0.14, "free_energy_of_adsorption_at_10_Pa_eV": {"rev-vdW-DF2": [0.46, 0.66, 0.87], "r²SCAN+rVV10": [0.34, 0.54, 0.75], "optB88-vdW": [0.48, 0.69, 0.89], "RPBE": [0.71, 0.91, 1.12]}, "log10_rate_constant_per_s": {"rev-vdW-DF2": [9.6, 10.5, 11.2], "r²SCAN+rVV10": [8.4, 9.5, 10.3], "optB88-vdW": [9.9, 10.7, 11.3], "RPBE": [12.3, 12.7, 13.0], "range": [3.9, 3.2, 2.7], "range_without_RPBE": [1.5, 1.2, 1.0]}}, "in_rev-vdW-DF2": {"bonded": "H to 1 Mo (×2)", "bonds_to_the_slab_Å": {"H1–Mo(s)": [1.92], "H2–Mo(s)": [1.92]}, "own_bonds_Å": {"H1–H2": 0.86}, "bader_charge_e": -0.14, "bader_charges_e": {"H1": -0.07, "H2": -0.07}, "work_function_eV": {"clean": 4.15, "with_it": 4.03}, "d_band_centre_of_the_bonded_atoms_when_clean_eV": -0.35, "largest_move_of_a_slab_atom_Å": 0.05, "wavenumbers_cm-1": "300 403 684 888 1530 2733", "poses_and_their_eV_above_it_on_the_structures_mesh": [["H to 1 Mo (×2)", 0.0], ["H to 1 Mo (×2)", 0.05]], "structure_Å": "H1 0.00 0.00 1.65; H2 -0.60 0.61 1.65; Mo(s) -0.30 0.30 -0.21"}, "run_times": ["a search for a fragment's poses with the learned potential PET-MAD (110 atoms): 193 s on 16 vCPUs (Intel Xeon).", "relaxations with a learned potential, and not DFT (110 atoms): 2 s on one shared H100.", "rev-vdW-DF2 relaxation of a slab, 5 runs (108 to 110 atoms): 56 to 227 s each on 16 vCPUs (AMD EPYC, Intel Xeon).", "rev-vdW-DF2 single point on a slab, with a search for lower electronic states, 3 runs (108 to 110 atoms): 35 to 533 s each on 16 vCPUs (AMD EPYC, Intel Xeon).", "r²SCAN+rVV10 single point on a slab, with a search for lower electronic states, 2 runs (108 to 110 atoms): 296 to 332 s each on 16 vCPUs (Intel Xeon).", "optB88-vdW single point on a slab, with a search for lower electronic states, 2 runs (108 to 110 atoms): 70 to 247 s each on 16 vCPUs (AMD EPYC, Intel Xeon).", "RPBE single point on a slab, with a search for lower electronic states, 2 runs (108 to 110 atoms): 64 to 180 s each on 16 vCPUs (AMD EPYC, Intel Xeon).", "rev-vdW-DF2 force constants of an adsorbate by finite differences in the DFT code (110 atoms): 176 s on 16 vCPUs (AMD EPYC)."]}